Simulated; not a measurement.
{"formula": "PrCuO2", "space_group": "R-3m", "property": "Seebeck coefficient against doping and temperature", "of": {"carriers": "holes"}, "method": {"name": "Boltzmann equation at a constant relaxation time, on r²SCAN's bands with spin–orbit coupling", "program": "VASP 6.6.1 and BoltzTraP2 26.3.1", "known_error": "In our only tests with gaps over 1 eV in r²SCAN, on three oxides and TiCoSb, whose gaps reach 2.2 eV, it fell short of all 14 measured coefficients, typically by a third."}, "notes": ["The bands are VASP's, with its own PAW files, since our DFT code can't give spin–orbit coupling with the PAW files that we made to hold 4f in the core. So their gap without the coupling can differ from the ground state's.", "BoltzTraP2 interpolated the bands from 213 k-points that symmetry leaves distinct, and misses further points near the edges by about 1 meV.", "Each mass is that of one parabolic band with as many holes and the same conductivity or Seebeck coefficient.", "The values without an axis are for grains of all orientations side by side.", "While one sign of carrier conducts, the coefficient depends on how the relaxation time changes with energy, and not on its length. The second set of values has scattering in proportion to the density of states, which in doped crystals missed measurements by more, nearly always falling short, and sometimes had the wrong sign.", "Doping only moves the Fermi level in the static crystal's bands, which is crude at 10²¹ per cm³. Phonon drag and polarons are left out, and whether the crystal can be so doped or so heated isn't calculated.", "The remaining notes are on the crystal's structure and ground state.", "Pr is calculated as trivalent, with its 4f electrons held in the core, so their moment and levels are left out. Its PAW file is pslibrary's, regenerated with an added f projector that was set by agreement with VASP.", "r²SCAN binds monovalent Cu in oxides too weakly against divalent Cu and the metal, by about 0.1 eV for each Cu atom in our test against measurement. So it makes Cu₂O unstable against CuO and Cu, though the real one is stable. Pr's filled 4f level can really lie above the anions' bands, and narrow the gap greatly.", "r²SCAN puts Cu's and Ag's filled d levels too high, so such a compound's gap is typically 0.8 to 1.5 eV too narrow, and can close."], "caution": "Some of these results are doubtful; see the notes after them.", "values": {"net_doping_per_cm3": [1e+18, 1e+19, 1e+20, 1e+21], "seebeck_coefficient_microvolt_per_K": {"300 K": [665, 469, 289, 180], "600 K": [854, 656, 459, 275], "900 K": [911, 713, 515, 319]}, "seebeck_coefficient_with_scattering_by_density_of_states_microvolt_per_K": {"300 K": [538, 342, 156, 16], "600 K": [695, 496, 301, 125], "900 K": [788, 589, 392, 205]}, "seebeck_coefficient_by_axis_microvolt_per_K": {"a": {"300 K": [681, 486, 310, 207], "600 K": [873, 675, 478, 291], "900 K": [923, 725, 527, 330]}, "c": {"300 K": [657, 460, 279, 163], "600 K": [840, 642, 446, 264], "900 K": [902, 703, 505, 311]}}, "conductivity_over_relaxation_time_1e18_per_ohm_m_s": {"300 K": [0.013, 0.13, 1.2, 9.8], "600 K": [0.008, 0.08, 0.8, 7.4], "900 K": [0.0063, 0.062, 0.62, 6.1]}, "conductivity_over_relaxation_time_by_axis_1e18_per_ohm_m_s": {"a": {"300 K": [0.0065, 0.065, 0.62, 5.5], "600 K": [0.0048, 0.048, 0.48, 4.7], "900 K": [0.0041, 0.041, 0.41, 4.0]}, "c": {"300 K": [0.026, 0.26, 2.5, 18], "600 K": [0.014, 0.14, 1.4, 13], "900 K": [0.011, 0.11, 1.1, 10]}}, "fermi_level_below_the_valence_band_top_eV": {"300 K": [-0.12, -0.06, 0.0, 0.08], "600 K": [-0.35, -0.23, -0.11, 0.02], "900 K": [-0.6, -0.42, -0.25, -0.06]}, "conductivity_mass_in_electron_masses": {"300 K": [2.2, 2.2, 2.3, 2.9], "600 K": [3.5, 3.5, 3.5, 3.8], "900 K": [4.5, 4.5, 4.5, 4.7]}, "seebeck_mass_in_electron_masses": {"300 K": [3.8, 3.8, 4.3, 8.0], "600 K": [8.1, 8.1, 8.3, 9.0], "900 K": [8.4, 8.5, 8.5, 8.5]}, "highest_power_factor_over_relaxation_time_1e10_W_per_m_K2_s": {"300 K": 32, "600 K": 56, "900 K": 62}, "doping_at_that_power_factor_per_cm3": {"300 K": 1e+21, "600 K": 1e+21, "900 K": 1e+21}, "seebeck_coefficient_at_that_power_factor_microvolt_per_K": {"300 K": 180, "600 K": 275, "900 K": 319}, "gap_of_these_bands_eV": 2.54}, "structure": {"cell": {"a": 3.796, "c": 17.014}, "sites": [["Pr", "3a", 0, 0, 0], ["Cu", "3b", 0, 0, 0.5], ["O", "6c", 0, 0, 0.3944]], "relaxed_in": "r²SCAN", "starting_structure": "a measured one from the Crystallography Open Database"}, "ground_state": {"method": "r²SCAN", "program": "our DFT code", "energy_above_hull_meV_per_atom": 35, "magnetic_order_without_4f_moments": "none"}, "notes_on_the_results": {"notes": ["The bands have a gap of 2.54 eV, against a gap of 2.60 eV without spin–orbit coupling. The 4f electrons of Pr are held in the core. That leaves out their moments, which would scatter the carriers, and their levels, which may lie in the gap and trap them.", "Within 0.3 eV of their top, the valence bands have maxima at the zone-boundary point k = (0, 0, 1.5) (one valley), at the zone-boundary point k = (0.5, 0, 0.5) (3 valleys, 0.10 eV lower), at the zone-boundary point k = (0, 0, 1.5) (one valley, 0.12 eV lower) and at the zone-boundary point k = (0.5, 0, 0.5) (3 valleys, 0.14 eV lower). Here k is in the reciprocal axes of the conventional cell. Valleys with a barrier of under 15 meV between them count as one.", "The highest power factor is sought among the dopings of 10¹⁷ to 10²¹ per cm³ that give the coefficient the carriers' own sign, and leave the Fermi level within 0.5 eV of the gap. At 300, 600 and 900 K it is still rising at one of those limits."]}, "run_times": {"this_property": ["VASP, r²SCAN single point, 2 runs (4 atoms): 22 s (108 k-points, light settings) and 40 s (320 k-points) on 4 vCPUs (AMD EPYC).", "VASP, r²SCAN single point with band energies (4 atoms, 196 k-points, bands at 108 k-points): 69 s on 4 vCPUs (AMD EPYC).", "VASP, r²SCAN+SOC single point with band energies, 3 runs (4 atoms, 196 k-points): from 2.8 min (bands at 34 k-points) to 5.0 min (bands at 139 k-points) on 16 vCPUs (AMD EPYC), summing to 12 min.", "BoltzTraP2, band interpolation and Boltzmann transport (4 atoms, 5 bands, 213 irreducible k-points): 9 s on 4 vCPUs (Intel Xeon).", "BoltzTraP2, band interpolation and search for valleys (4 atoms, 5 bands, 213 irreducible k-points): 7 s on 4 vCPUs (Intel Xeon).", "Together these used 3.3 vCPU-hours."]}}